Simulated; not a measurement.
{"material": "amorphous Sr₀.₆La₀.₄O₀.₈₇N₀.₂₂ on GaN", "family": "amorphous insulators on GaN and silicon carbide", "design": {"channel": "GaN", "host": "Sr", "guest": "La", "share": 0.4, "nitrogen": 0.2}, "what": "one periodic stack of amorphous Sr₀.₆La₀.₄O₀.₈₇N₀.₂₂ and GaN(0001), with two interfaces", "formula": "Ga120La20Sr30H18N132O51", "method": "Quenched from the melt with the learned potential PET-MAD, and partly relaxed in r²SCAN with the channel's inner planes held. The barriers use this stack's line-up, HSE06 edges for the channel, and dielectric-dependent PBE0 edges for the vibrating glass. The channel is two mirrored halves, whose backs are capped with hydrogen and face each other across a gap.", "check_against_measurements": {"summary": "Barriers for holes were compared with 18 photoemission values from three groups, mostly of simple oxides on GaN. A change of insulator within one group's values was 0.63 eV off, against 1.03 eV for predicting no change, but among the metal oxides alone it was hardly better than predicting no change. Barriers for electrons failed the same check (1.6 eV off, no better than no change), and oxynitrides, the interface's own dipole and the other properties are unchecked.", "properties": {"barrier for holes": {"bar": "missed, with an error in a change of 0.63 eV, where 0.5 was allowed and predicting no change gives 1.03", "least_change_taken_as_resolved": "0.65 eV"}}, "failed": {"barrier for electrons": "an error in a change of 1.63 eV, against a bar of 0.50 and 1.60 for predicting no change"}}, "known_limit": "Against 12 measured cases on GaN and SiC, ten of this method's conduction edges were within about 0.8 eV, as often high as low. MgO's was about 3 eV too low, and that of an oxide of Al and Ti 1.5 eV too high. So a change in the barrier for electrons between insulators was no better than predicting none.", "caveats": ["By our own rule, a cell is partly crystallised if its cations' strongest Bragg peak is over half a perfect crystal's. Glassy ones have 0.15 to 0.4 of it, and some lie between.", "The hybrid's gaps of these glasses can miss those of real films by about 2 eV either way. Silica's is 9.9 eV against a measured 8.9 (Afanas'ev and Stesmans, 2000), and MgO's barriers on GaN are 2.3 eV for holes and 0.1 for electrons, against a measured 1.2 and 2.8 (Supardan and colleagues, 2019)."], "quench_ps": 13.8, "partly_crystallised": false, "strongest_bragg_peak_of_the_cations": 0.331, "barriers_ev": {"electrons": 0.701, "holes": -1.422}, "r2scan_gap_at_one_k_point_ev": 0.273, "largest_force_left_ev_angstrom": 0.611, "structure_from_learned_potential": {"lattice_angstrom": [[9.567, 5.524, 0.0], [-9.567, 5.524, 0.0], [0.0, 0.0, 53.597]], "sites_fractional": [["Ga", 0.9885, 0.5042, 0.5259], ["Ga", 0.1566, 0.8467, 0.5237], ["Ga", 0.0208, 0.9947, 0.5234], ["Ga", 0.1734, 0.3309, 0.526], ["Ga", 0.321, 0.6676, 0.5288], ["Ga", 0.3486, 0.1643, 0.5222], ["Ga", 0.4984, 0.5002, 0.5236], ["Ga", 0.6765, 0.836, 0.525], ["Ga", 0.5002, 0.0174, 0.5238], ["Ga", 0.6439, 0.311, 0.523], ["Ga", 0.8275, 0.6627, 0.5132], ["Ga", 0.8389, 0.1648, 0.525], ["N", 0.1568, 0.6716, 0.514], ["N", 0.3289, 0.9929, 0.5094], ["N", 0.1778, 0.1693, 0.5119], ["N", 0.3322, 0.5058, 0.5135], ["N", 0.5025, 0.84, 0.5161], ["N", 0.4984, 0.3386, 0.5097], ["N", 0.6615, 0.6673, 0.5107], ["N", 0.8472, 0.0011, 0.5134], ["N", 0.6763, 0.1656, 0.5103], ["N", 0.8175, 0.488, 0.5121], ["N", 0.9922, 0.8258, 0.5072], ["N", 0.0045, 0.3395, 0.5147], ["Ga", 0.166, 0.6679, 0.4765], ["Ga", 0.3328, 0.999, 0.4739], ["Ga", 0.1686, 0.168, 0.4753], ["Ga", 0.3322, 0.5009, 0.4763], ["Ga", 0.4992, 0.834, 0.4768], ["Ga", 0.4997, 0.3342, 0.4741], ["Ga", 0.6627, 0.6667, 0.4737], ["Ga", 0.8355, 0.0004, 0.4759], ["Ga", 0.6681, 0.1659, 0.4745], ["Ga", 0.832, 0.4951, 0.4742], ["Ga", 0.0021, 0.8352, 0.4722], ["Ga", 0.001, 0.3341, 0.4764], ["N", 0.0, 0.5, 0.4631], ["N", 0.1667, 0.8333, 0.4631], ["N", 0.0, 0.0, 0.4631], ["N", 0.1667, 0.3333, 0.4631], ["N", 0.3333, 0.6667, 0.4631], ["N", 0.3333, 0.1667, 0.4631], ["N", 0.5, 0.5, 0.4631], ["N", 0.6667, 0.8333, 0.4631], ["N", 0.5, 0.0, 0.4631], ["N", 0.6667, 0.3333, 0.4631], ["N", 0.8333, 0.6667, 0.4631], ["N", 0.8333, 0.1667, 0.4631], ["Ga", 0.0, 0.5, 0.4266], ["Ga", 0.1667, 0.8333, 0.4266], ["Ga", 0.0, 0.0, 0.4266], ["Ga", 0.1667, 0.3333, 0.4266], ["Ga", 0.3333, 0.6667, 0.4266], ["Ga", 0.3333, 0.1667, 0.4266], ["Ga", 0.5, 0.5, 0.4266], ["Ga", 0.6667, 0.8333, 0.4266], ["Ga", 0.5, 0.0, 0.4266], ["Ga", 0.6667, 0.3333, 0.4266], ["Ga", 0.8333, 0.6667, 0.4266], ["Ga", 0.8333, 0.1667, 0.4266], ["N", 0.1667, 0.6667, 0.4146], ["N", 0.3333, 1.0, 0.4146], ["N", 0.1667, 0.1667, 0.4146], ["N", 0.3333, 0.5, 0.4146], ["N", 0.5, 0.8333, 0.4146], ["N", 0.5, 0.3333, 0.4146], ["N", 0.6667, 0.6667, 0.4146], ["N", 0.8333, 1.0, 0.4146], ["N", 0.6667, 0.1667, 0.4146], ["N", 0.8333, 0.5, 0.4146], ["N", 0.0, 0.8333, 0.4146], ["N", 1.0, 0.3333, 0.4146], ["Ga", 0.1667, 0.6667, 0.3781], ["Ga", 0.3333, 1.0, 0.3781], ["Ga", 0.1667, 0.1667, 0.3781], ["Ga", 0.3333, 0.5, 0.3781], ["Ga", 0.5, 0.8333, 0.3781], ["Ga", 0.5, 0.3333, 0.3781], ["Ga", 0.6667, 0.6667, 0.3781], ["Ga", 0.8333, 1.0, 0.3781], ["Ga", 0.6667, 0.1667, 0.3781], ["Ga", 0.8333, 0.5, 0.3781], ["Ga", 0.0, 0.8333, 0.3781], ["Ga", 1.0, 0.3333, 0.3781], ["N", 0.0, 0.5, 0.3662], ["N", 0.1667, 0.8333, 0.3662], ["N", 0.0, 0.0, 0.3662], ["N", 0.1667, 0.3333, 0.3662], ["N", 0.3333, 0.6667, 0.3662], ["N", 0.3333, 0.1667, 0.3662], ["N", 0.5, 0.5, 0.3662], ["N", 0.6667, 0.8333, 0.3662], ["N", 0.5, 0.0, 0.3662], ["N", 0.6667, 0.3333, 0.3662], ["N", 0.8333, 0.6667, 0.3662], ["N", 0.8333, 0.1667, 0.3662], ["Ga", 0.0, 0.5, 0.3297], ["Ga", 0.1667, 0.8333, 0.3297], ["Ga", 0.0, 0.0, 0.3297], ["Ga", 0.1667, 0.3333, 0.3297], ["Ga", 0.3333, 0.6667, 0.3297], ["Ga", 0.3333, 0.1667, 0.3297], ["Ga", 0.5, 0.5, 0.3297], ["Ga", 0.6667, 0.8333, 0.3297], ["Ga", 0.5, 0.0, 0.3297], ["Ga", 0.6667, 0.3333, 0.3297], ["Ga", 0.8333, 0.6667, 0.3297], ["Ga", 0.8333, 0.1667, 0.3297], ["N", 0.1667, 0.6667, 0.3177], ["N", 0.3333, 1.0, 0.3177], ["N", 0.1667, 0.1667, 0.3177], ["N", 0.3333, 0.5, 0.3177], ["N", 0.5, 0.8333, 0.3177], ["N", 0.5, 0.3333, 0.3177], ["N", 0.6667, 0.6667, 0.3177], ["N", 0.8333, 1.0, 0.3177], ["N", 0.6667, 0.1667, 0.3177], ["N", 0.8333, 0.5, 0.3177], ["N", 0.0, 0.8333, 0.3177], ["N", 1.0, 0.3333, 0.3177], ["H", 0.3333, 1.0, 0.2987], ["H", 0.1667, 0.1667, 0.2987], ["H", 0.3333, 0.5, 0.2987], ["H", 0.5, 0.8333, 0.2987], ["H", 0.6667, 0.6667, 0.2987], ["H", 0.6667, 0.1667, 0.2987], ["H", 0.8333, 0.5, 0.2987], ["H", 0.0, 0.8333, 0.2987], ["H", 1.0, 0.3333, 0.2987], ["Ga", 0.0012, 0.5162, 0.999], ["Ga", 0.1452, 0.8124, 0.9987], ["Ga", 0.9904, 0.9923, 0.9979], ["Ga", 0.1729, 0.3324, 0.9972], ["Ga", 0.339, 0.6644, 0.0079], ["Ga", 0.3256, 0.1585, 0.0066], ["Ga", 0.5278, 0.5, 0.0003], ["Ga", 0.6742, 0.83, 0.9987], ["Ga", 0.5016, 0.008, 0.9958], ["Ga", 0.6612, 0.3497, 0.0011], ["Ga", 0.8499, 0.66, 0.0007], ["Ga", 0.8359, 0.1795, 0.9966], ["N", 0.1746, 0.6666, 0.0137], ["N", 0.3247, 0.9879, 0.0092], ["N", 0.1588, 0.1617, 0.0112], ["N", 0.3471, 0.4987, 0.0099], ["N", 0.5056, 0.8382, 0.0096], ["N", 0.4884, 0.3232, 0.0152], ["N", 0.681, 0.6713, 0.0126], ["N", 0.8313, 0.0074, 0.01], ["N", 0.6644, 0.1747, 0.0095], ["N", 0.8331, 0.4928, 0.0148], ["N", 1.0, 0.8386, 0.0134], ["N", 0.0089, 0.3446, 0.0089], ["Ga", 0.1651, 0.6663, 0.0498], ["Ga", 0.3324, 0.9959, 0.0482], ["Ga", 0.1631, 0.1653, 0.0486], ["Ga", 0.3347, 0.4965, 0.0487], ["Ga", 0.504, 0.8371, 0.0484], ["Ga", 0.5003, 0.3332, 0.0506], ["Ga", 0.6695, 0.6682, 0.0486], ["Ga", 0.8337, 0.0017, 0.0473], ["Ga", 0.6674, 0.1685, 0.0471], ["Ga", 0.8334, 0.4995, 0.0499], ["Ga", 0.9996, 0.8345, 0.0489], ["Ga", 0.0005, 0.3352, 0.0469], ["N", 0.0, 0.5, 0.0604], ["N", 0.1667, 0.8333, 0.0604], ["N", 0.0, 0.0, 0.0604], ["N", 0.1667, 0.3333, 0.0604], ["N", 0.3333, 0.6667, 0.0604], ["N", 0.3333, 0.1667, 0.0604], ["N", 0.5, 0.5, 0.0604], ["N", 0.6667, 0.8333, 0.0604], ["N", 0.5, 0.0, 0.0604], ["N", 0.6667, 0.3333, 0.0604], ["N", 0.8333, 0.6667, 0.0604], ["N", 0.8333, 0.1667, 0.0604], ["Ga", 0.0, 0.5, 0.0969], ["Ga", 0.1667, 0.8333, 0.0969], ["Ga", 0.0, 0.0, 0.0969], ["Ga", 0.1667, 0.3333, 0.0969], ["Ga", 0.3333, 0.6667, 0.0969], ["Ga", 0.3333, 0.1667, 0.0969], ["Ga", 0.5, 0.5, 0.0969], ["Ga", 0.6667, 0.8333, 0.0969], ["Ga", 0.5, 0.0, 0.0969], ["Ga", 0.6667, 0.3333, 0.0969], ["Ga", 0.8333, 0.6667, 0.0969], ["Ga", 0.8333, 0.1667, 0.0969], ["N", 0.1667, 0.6667, 0.1089], ["N", 0.3333, 1.0, 0.1089], ["N", 0.1667, 0.1667, 0.1089], ["N", 0.3333, 0.5, 0.1089], ["N", 0.5, 0.8333, 0.1089], ["N", 0.5, 0.3333, 0.1089], ["N", 0.6667, 0.6667, 0.1089], ["N", 0.8333, 1.0, 0.1089], ["N", 0.6667, 0.1667, 0.1089], ["N", 0.8333, 0.5, 0.1089], ["N", 0.0, 0.8333, 0.1089], ["N", 1.0, 0.3333, 0.1089], ["Ga", 0.1667, 0.6667, 0.1454], ["Ga", 0.3333, 1.0, 0.1454], ["Ga", 0.1667, 0.1667, 0.1454], ["Ga", 0.3333, 0.5, 0.1454], ["Ga", 0.5, 0.8333, 0.1454], ["Ga", 0.5, 0.3333, 0.1454], ["Ga", 0.6667, 0.6667, 0.1454], ["Ga", 0.8333, 1.0, 0.1454], ["Ga", 0.6667, 0.1667, 0.1454], ["Ga", 0.8333, 0.5, 0.1454], ["Ga", 0.0, 0.8333, 0.1454], ["Ga", 1.0, 0.3333, 0.1454], ["N", 0.0, 0.5, 0.1573], ["N", 0.1667, 0.8333, 0.1573], ["N", 0.0, 0.0, 0.1573], ["N", 0.1667, 0.3333, 0.1573], ["N", 0.3333, 0.6667, 0.1573], ["N", 0.3333, 0.1667, 0.1573], ["N", 0.5, 0.5, 0.1573], ["N", 0.6667, 0.8333, 0.1573], ["N", 0.5, 0.0, 0.1573], ["N", 0.6667, 0.3333, 0.1573], ["N", 0.8333, 0.6667, 0.1573], ["N", 0.8333, 0.1667, 0.1573], ["Ga", 0.0, 0.5, 0.1938], ["Ga", 0.1667, 0.8333, 0.1938], ["Ga", 0.0, 0.0, 0.1938], ["Ga", 0.1667, 0.3333, 0.1938], ["Ga", 0.3333, 0.6667, 0.1938], ["Ga", 0.3333, 0.1667, 0.1938], ["Ga", 0.5, 0.5, 0.1938], ["Ga", 0.6667, 0.8333, 0.1938], ["Ga", 0.5, 0.0, 0.1938], ["Ga", 0.6667, 0.3333, 0.1938], ["Ga", 0.8333, 0.6667, 0.1938], ["Ga", 0.8333, 0.1667, 0.1938], ["N", 0.1667, 0.6667, 0.2058], ["N", 0.3333, 1.0, 0.2058], ["N", 0.1667, 0.1667, 0.2058], ["N", 0.3333, 0.5, 0.2058], ["N", 0.5, 0.8333, 0.2058], ["N", 0.5, 0.3333, 0.2058], ["N", 0.6667, 0.6667, 0.2058], ["N", 0.8333, 1.0, 0.2058], ["N", 0.6667, 0.1667, 0.2058], ["N", 0.8333, 0.5, 0.2058], ["N", 0.0, 0.8333, 0.2058], ["N", 1.0, 0.3333, 0.2058], ["H", 0.3333, 1.0, 0.2248], ["H", 0.1667, 0.1667, 0.2248], ["H", 0.3333, 0.5, 0.2248], ["H", 0.5, 0.8333, 0.2248], ["H", 0.6667, 0.6667, 0.2248], ["H", 0.6667, 0.1667, 0.2248], ["H", 0.8333, 0.5, 0.2248], ["H", 0.0, 0.8333, 0.2248], ["H", 1.0, 0.3333, 0.2248], ["La", 0.688, 0.0994, 0.6475], ["O", 0.8704, 0.2618, 0.6137], ["Sr", 0.5254, 0.963, 0.7038], ["O", 0.716, 0.3165, 0.6641], ["O", 0.9324, 0.1478, 0.7752], ["La", 0.7528, 0.5789, 0.576], ["La", 0.3429, 0.6652, 0.7546], ["O", 0.3206, 0.3686, 0.8899], ["O", 0.9245, 0.5119, 0.7228], ["O", 0.9347, 0.513, 0.56], ["O", 0.1096, 0.4444, 0.8838], ["O", 0.167, 0.8995, 0.9187], ["Sr", 0.7955, 0.0073, 0.9385], ["O", 0.7915, 0.6232, 0.7945], ["O", 0.1849, 0.309, 0.5606], ["Sr", 0.6725, 0.2816, 0.9454], ["Sr", 0.5088, 0.2881, 0.6402], ["O", 0.8205, 0.8674, 0.7232], ["O", 0.3296, 0.3177, 0.6116], ["Sr", 0.3025, 0.1394, 0.5812], ["O", 0.6607, 0.7898, 0.9648], ["O", 0.563, 0.0257, 0.6078], ["Sr", 0.3378, 0.3821, 0.7132], ["Sr", 0.5892, 0.4996, 0.7643], ["N", 0.403, 0.691, 0.713], ["La", 0.3756, 0.4989, 0.5861], ["O", 0.1997, 0.4181, 0.7479], ["Sr", 0.9436, 0.4498, 0.643], ["O", 0.2533, 0.9298, 0.8125], ["N", 0.5008, 0.1661, 0.5487], ["O", 0.4701, 0.7094, 0.6088], ["La", 0.4297, 0.4235, 0.9439], ["Sr", 0.7306, 0.9729, 0.7532], ["La", 0.5239, 0.8512, 0.5774], ["O", 0.5884, 0.5691, 0.9138], ["La", 0.3761, 0.605, 0.8922], ["O", 0.2008, 0.3141, 0.9638], ["Sr", 0.8555, 0.1536, 0.8169], ["O", 0.1143, 0.3142, 0.8313], ["N", 0.3537, 0.2455, 0.7798], ["La", 0.3891, 0.1783, 0.8189], ["N", 0.2986, 0.6672, 0.5641], ["La", 0.1567, 0.0796, 0.9362], ["O", 0.3995, 0.7266, 0.8562], ["O", 0.5055, 0.0129, 0.9614], ["La", 0.0963, 0.2373, 0.8723], ["O", 0.1347, 0.8849, 0.7569], ["O", 0.9673, 0.9561, 0.964], ["La", 0.4112, 0.078, 0.7603], ["La", 0.0697, 0.759, 0.7925], ["La", 0.6852, 0.3394, 0.707], ["N", 0.1029, 0.9388, 0.552], ["La", 0.6205, 0.981, 0.8686], ["O", 0.0133, 0.1428, 0.9151], ["Sr", 0.3502, 0.8303, 0.6334], ["O", 0.1082, 0.6488, 0.6195], ["O", 0.9035, 0.7628, 0.5983], ["N", 0.5573, 0.4244, 0.8411], ["O", 0.2657, 0.599, 0.9306], ["N", 0.6323, 0.4619, 0.9733], ["La", 0.732, 0.4207, 0.8183], ["O", 0.1179, 0.7977, 0.6829], ["Sr", 0.1478, 0.5955, 0.6959], ["Sr", 0.2431, 0.3905, 0.792], ["Sr", 0.0296, 0.3768, 0.5784], ["O", 0.8529, 0.1561, 0.866], ["Sr", 0.9656, 0.7544, 0.7217], ["O", 0.8749, 0.4503, 0.9214], ["Sr", 0.4194, 0.017, 0.9155], ["O", 0.4834, 0.9078, 0.7631], ["O", 0.7007, 0.8173, 0.5593], ["O", 0.5586, 0.876, 0.9092], ["Sr", 0.4609, 0.7857, 0.9499], ["O", 0.2406, 0.9413, 0.6076], ["N", 0.002, 0.6638, 0.9757], ["O", 0.6697, 0.4004, 0.6021], ["O", 0.6909, 0.9459, 0.6733], ["O", 0.0775, 0.394, 0.6707], ["N", 0.6005, 0.1836, 0.8844], ["Sr", 0.4518, 0.8837, 0.8091], ["Sr", 0.0859, 0.6677, 0.9303], ["Sr", 0.7826, 0.6818, 0.9451], ["O", 0.1504, 0.1359, 0.7143], ["Sr", 0.1574, 0.5539, 0.839], ["O", 0.7658, 0.1538, 0.7221], ["La", 0.5285, 0.3697, 0.8849], ["O", 0.1838, 0.6348, 0.7932], ["N", 0.4623, 0.1447, 0.7201], ["Sr", 0.041, 0.8412, 0.6396], ["Sr", 0.6235, 0.7136, 0.697], ["O", 0.9167, 0.483, 0.844], ["O", 0.5294, 0.4959, 0.5577], ["Sr", 0.0547, 0.3605, 0.9355], ["O", 0.6086, 0.502, 0.7191], ["La", 0.1248, 0.7508, 0.5822], ["La", 0.2657, 0.0606, 0.688], ["Sr", 0.6192, 0.6775, 0.821], ["Sr", 0.1077, 0.1002, 0.7566], ["N", 0.4162, 0.2318, 0.93], ["La", 0.8497, 0.358, 0.881], ["O", 0.8417, 0.207, 0.9624], ["Sr", 0.9191, 0.9673, 0.578], ["O", 0.8314, 0.1565, 0.5598], ["O", 0.4609, 0.031, 0.6615], ["N", 0.5841, 0.1755, 0.805], ["O", 0.6723, 0.92, 0.8281], ["La", 0.6909, 0.2207, 0.5841], ["O", 0.3703, 0.294, 0.6727], ["Sr", 0.954, 0.3365, 0.7465], ["Sr", 0.1799, 0.2786, 0.6483], ["Sr", 0.9251, 0.0709, 0.6942], ["O", 0.477, 0.6164, 0.7836], ["O", 0.0674, 0.0412, 0.6598]]}, "structure_after_r2scan": {"lattice_angstrom": [[9.567, 5.524, 0.0], [-9.567, 5.524, 0.0], [0.0, 0.0, 53.597]], "sites_fractional": [["Ga", 0.988, 0.5041, 0.526], ["Ga", 0.1593, 0.848, 0.524], ["Ga", 0.024, 0.997, 0.5233], ["Ga", 0.1687, 0.3325, 0.5258], ["Ga", 0.3273, 0.6727, 0.5292], ["Ga", 0.3455, 0.1618, 0.5244], ["Ga", 0.4966, 0.4999, 0.5231], ["Ga", 0.6787, 0.8379, 0.5252], ["Ga", 0.5006, 0.0171, 0.5241], ["Ga", 0.6421, 0.3105, 0.5233], ["Ga", 0.8271, 0.6624, 0.5144], ["Ga", 0.8376, 0.1662, 0.5255], ["N", 0.1587, 0.6722, 0.5143], ["N", 0.3299, 0.9945, 0.5095], ["N", 0.1783, 0.1721, 0.5119], ["N", 0.331, 0.5065, 0.5133], ["N", 0.5058, 0.8421, 0.5154], ["N", 0.4958, 0.3366, 0.51], ["N", 0.6619, 0.6677, 0.5106], ["N", 0.8491, 0.0038, 0.5134], ["N", 0.6755, 0.1661, 0.5103], ["N", 0.8172, 0.4882, 0.5119], ["N", 0.9921, 0.8252, 0.5078], ["N", 0.0017, 0.34, 0.514], ["Ga", 0.1662, 0.6681, 0.4769], ["Ga", 0.3332, 0.9996, 0.4743], ["Ga", 0.1695, 0.1688, 0.4756], ["Ga", 0.3318, 0.5011, 0.4765], ["Ga", 0.5, 0.8347, 0.4771], ["Ga", 0.499, 0.3335, 0.4746], ["Ga", 0.6632, 0.6669, 0.474], ["Ga", 0.836, 0.0011, 0.4763], ["Ga", 0.6681, 0.1659, 0.4748], ["Ga", 0.8316, 0.4953, 0.4746], ["Ga", 0.0016, 0.8347, 0.4727], ["Ga", 0.0005, 0.3341, 0.4766], ["N", 0.0, 0.5, 0.4631], ["N", 0.1667, 0.8333, 0.4631], ["N", 0.0, 0.0, 0.4631], ["N", 0.1667, 0.3333, 0.4631], ["N", 0.3333, 0.6667, 0.4631], ["N", 0.3333, 0.1667, 0.4631], ["N", 0.5, 0.5, 0.4631], ["N", 0.6667, 0.8333, 0.4631], ["N", 0.5, 0.0, 0.4631], ["N", 0.6667, 0.3333, 0.4631], ["N", 0.8333, 0.6667, 0.4631], ["N", 0.8333, 0.1667, 0.4631], ["Ga", 0.0, 0.5, 0.4266], ["Ga", 0.1667, 0.8333, 0.4266], ["Ga", 0.0, 0.0, 0.4266], ["Ga", 0.1667, 0.3333, 0.4266], ["Ga", 0.3333, 0.6667, 0.4266], ["Ga", 0.3333, 0.1667, 0.4266], ["Ga", 0.5, 0.5, 0.4266], ["Ga", 0.6667, 0.8333, 0.4266], ["Ga", 0.5, 0.0, 0.4266], ["Ga", 0.6667, 0.3333, 0.4266], ["Ga", 0.8333, 0.6667, 0.4266], ["Ga", 0.8333, 0.1667, 0.4266], ["N", 0.1667, 0.6667, 0.4146], ["N", 0.3333, 1.0, 0.4146], ["N", 0.1667, 0.1667, 0.4146], ["N", 0.3333, 0.5, 0.4146], ["N", 0.5, 0.8333, 0.4146], ["N", 0.5, 0.3333, 0.4146], ["N", 0.6667, 0.6667, 0.4146], ["N", 0.8333, 1.0, 0.4146], ["N", 0.6667, 0.1667, 0.4146], ["N", 0.8333, 0.5, 0.4146], ["N", 0.0, 0.8333, 0.4146], ["N", 1.0, 0.3333, 0.4146], ["Ga", 0.1667, 0.6667, 0.3781], ["Ga", 0.3333, 1.0, 0.3781], ["Ga", 0.1667, 0.1667, 0.3781], ["Ga", 0.3333, 0.5, 0.3781], ["Ga", 0.5, 0.8333, 0.3781], ["Ga", 0.5, 0.3333, 0.3781], ["Ga", 0.6667, 0.6667, 0.3781], ["Ga", 0.8333, 1.0, 0.3781], ["Ga", 0.6667, 0.1667, 0.3781], ["Ga", 0.8333, 0.5, 0.3781], ["Ga", 0.0, 0.8333, 0.3781], ["Ga", 1.0, 0.3333, 0.3781], ["N", 0.0, 0.5, 0.3662], ["N", 0.1667, 0.8333, 0.3662], ["N", 0.0, 0.0, 0.3662], ["N", 0.1667, 0.3333, 0.3662], ["N", 0.3333, 0.6667, 0.3662], ["N", 0.3333, 0.1667, 0.3662], ["N", 0.5, 0.5, 0.3662], ["N", 0.6667, 0.8333, 0.3662], ["N", 0.5, 0.0, 0.3662], ["N", 0.6667, 0.3333, 0.3662], ["N", 0.8333, 0.6667, 0.3662], ["N", 0.8333, 0.1667, 0.3662], ["Ga", 0.0, 0.5, 0.3297], ["Ga", 0.1667, 0.8333, 0.3297], ["Ga", 0.0, 0.0, 0.3297], ["Ga", 0.1667, 0.3333, 0.3297], ["Ga", 0.3333, 0.6667, 0.3297], ["Ga", 0.3333, 0.1667, 0.3297], ["Ga", 0.5, 0.5, 0.3297], ["Ga", 0.6667, 0.8333, 0.3297], ["Ga", 0.5, 0.0, 0.3297], ["Ga", 0.6667, 0.3333, 0.3297], ["Ga", 0.8333, 0.6667, 0.3297], ["Ga", 0.8333, 0.1667, 0.3297], ["N", 0.1667, 0.6667, 0.3177], ["N", 0.3333, 1.0, 0.3177], ["N", 0.1667, 0.1667, 0.3177], ["N", 0.3333, 0.5, 0.3177], ["N", 0.5, 0.8333, 0.3177], ["N", 0.5, 0.3333, 0.3177], ["N", 0.6667, 0.6667, 0.3177], ["N", 0.8333, 1.0, 0.3177], ["N", 0.6667, 0.1667, 0.3177], ["N", 0.8333, 0.5, 0.3177], ["N", 0.0, 0.8333, 0.3177], ["N", 1.0, 0.3333, 0.3177], ["H", 0.3333, 1.0, 0.2987], ["H", 0.1667, 0.1667, 0.2987], ["H", 0.3333, 0.5, 0.2987], ["H", 0.5, 0.8333, 0.2987], ["H", 0.6667, 0.6667, 0.2987], ["H", 0.6667, 0.1667, 0.2987], ["H", 0.8333, 0.5, 0.2987], ["H", 0.0, 0.8333, 0.2987], ["H", 1.0, 0.3333, 0.2987], ["Ga", 0.0053, 0.5182, 0.9989], ["Ga", 0.1444, 0.8106, 0.9981], ["Ga", 0.9941, 0.9933, 0.9978], ["Ga", 0.1723, 0.3314, 0.9979], ["Ga", 0.3403, 0.6651, 0.0087], ["Ga", 0.3331, 0.1621, 0.9995], ["Ga", 0.5327, 0.5042, 0.0009], ["Ga", 0.6774, 0.8293, 0.9989], ["Ga", 0.5048, 0.0056, 0.9963], ["Ga", 0.6658, 0.3507, 0.0012], ["Ga", 0.8409, 0.6504, 0.9976], ["Ga", 0.838, 0.1833, 0.997], ["N", 0.1767, 0.6679, 0.0141], ["N", 0.3268, 0.9893, 0.0082], ["N", 0.1654, 0.1617, 0.0105], ["N", 0.3484, 0.4991, 0.01], ["N", 0.5082, 0.8375, 0.0104], ["N", 0.4902, 0.323, 0.014], ["N", 0.6817, 0.673, 0.0136], ["N", 0.8339, 0.0096, 0.01], ["N", 0.666, 0.1749, 0.0099], ["N", 0.8376, 0.4942, 0.0148], ["N", 0.9956, 0.833, 0.0123], ["N", 0.0109, 0.3454, 0.0097], ["Ga", 0.1649, 0.6667, 0.0498], ["Ga", 0.3317, 0.9975, 0.0469], ["Ga", 0.1658, 0.1647, 0.0475], ["Ga", 0.335, 0.4962, 0.0485], ["Ga", 0.5048, 0.8376, 0.0484], ["Ga", 0.4986, 0.3314, 0.0496], ["Ga", 0.6699, 0.6685, 0.0488], ["Ga", 0.8343, 0.0021, 0.047], ["Ga", 0.6674, 0.1687, 0.0471], ["Ga", 0.8339, 0.5004, 0.0496], ["Ga", 0.9982, 0.8331, 0.0479], ["Ga", 0.0009, 0.3356, 0.047], ["N", 0.0, 0.5, 0.0604], ["N", 0.1667, 0.8333, 0.0604], ["N", 0.0, 0.0, 0.0604], ["N", 0.1667, 0.3333, 0.0604], ["N", 0.3333, 0.6667, 0.0604], ["N", 0.3333, 0.1667, 0.0604], ["N", 0.5, 0.5, 0.0604], ["N", 0.6667, 0.8333, 0.0604], ["N", 0.5, 0.0, 0.0604], ["N", 0.6667, 0.3333, 0.0604], ["N", 0.8333, 0.6667, 0.0604], ["N", 0.8333, 0.1667, 0.0604], ["Ga", 0.0, 0.5, 0.0969], ["Ga", 0.1667, 0.8333, 0.0969], ["Ga", 0.0, 0.0, 0.0969], ["Ga", 0.1667, 0.3333, 0.0969], ["Ga", 0.3333, 0.6667, 0.0969], ["Ga", 0.3333, 0.1667, 0.0969], ["Ga", 0.5, 0.5, 0.0969], ["Ga", 0.6667, 0.8333, 0.0969], ["Ga", 0.5, 0.0, 0.0969], ["Ga", 0.6667, 0.3333, 0.0969], ["Ga", 0.8333, 0.6667, 0.0969], ["Ga", 0.8333, 0.1667, 0.0969], ["N", 0.1667, 0.6667, 0.1089], ["N", 0.3333, 1.0, 0.1089], ["N", 0.1667, 0.1667, 0.1089], ["N", 0.3333, 0.5, 0.1089], ["N", 0.5, 0.8333, 0.1089], ["N", 0.5, 0.3333, 0.1089], ["N", 0.6667, 0.6667, 0.1089], ["N", 0.8333, 1.0, 0.1089], ["N", 0.6667, 0.1667, 0.1089], ["N", 0.8333, 0.5, 0.1089], ["N", 0.0, 0.8333, 0.1089], ["N", 1.0, 0.3333, 0.1089], ["Ga", 0.1667, 0.6667, 0.1454], ["Ga", 0.3333, 1.0, 0.1454], ["Ga", 0.1667, 0.1667, 0.1454], ["Ga", 0.3333, 0.5, 0.1454], ["Ga", 0.5, 0.8333, 0.1454], ["Ga", 0.5, 0.3333, 0.1454], ["Ga", 0.6667, 0.6667, 0.1454], ["Ga", 0.8333, 1.0, 0.1454], ["Ga", 0.6667, 0.1667, 0.1454], ["Ga", 0.8333, 0.5, 0.1454], ["Ga", 0.0, 0.8333, 0.1454], ["Ga", 1.0, 0.3333, 0.1454], ["N", 0.0, 0.5, 0.1573], ["N", 0.1667, 0.8333, 0.1573], ["N", 0.0, 0.0, 0.1573], ["N", 0.1667, 0.3333, 0.1573], ["N", 0.3333, 0.6667, 0.1573], ["N", 0.3333, 0.1667, 0.1573], ["N", 0.5, 0.5, 0.1573], ["N", 0.6667, 0.8333, 0.1573], ["N", 0.5, 0.0, 0.1573], ["N", 0.6667, 0.3333, 0.1573], ["N", 0.8333, 0.6667, 0.1573], ["N", 0.8333, 0.1667, 0.1573], ["Ga", 0.0, 0.5, 0.1938], ["Ga", 0.1667, 0.8333, 0.1938], ["Ga", 0.0, 0.0, 0.1938], ["Ga", 0.1667, 0.3333, 0.1938], ["Ga", 0.3333, 0.6667, 0.1938], ["Ga", 0.3333, 0.1667, 0.1938], ["Ga", 0.5, 0.5, 0.1938], ["Ga", 0.6667, 0.8333, 0.1938], ["Ga", 0.5, 0.0, 0.1938], ["Ga", 0.6667, 0.3333, 0.1938], ["Ga", 0.8333, 0.6667, 0.1938], ["Ga", 0.8333, 0.1667, 0.1938], ["N", 0.1667, 0.6667, 0.2058], ["N", 0.3333, 1.0, 0.2058], ["N", 0.1667, 0.1667, 0.2058], ["N", 0.3333, 0.5, 0.2058], ["N", 0.5, 0.8333, 0.2058], ["N", 0.5, 0.3333, 0.2058], ["N", 0.6667, 0.6667, 0.2058], ["N", 0.8333, 1.0, 0.2058], ["N", 0.6667, 0.1667, 0.2058], ["N", 0.8333, 0.5, 0.2058], ["N", 0.0, 0.8333, 0.2058], ["N", 1.0, 0.3333, 0.2058], ["H", 0.3333, 1.0, 0.2248], ["H", 0.1667, 0.1667, 0.2248], ["H", 0.3333, 0.5, 0.2248], ["H", 0.5, 0.8333, 0.2248], ["H", 0.6667, 0.6667, 0.2248], ["H", 0.6667, 0.1667, 0.2248], ["H", 0.8333, 0.5, 0.2248], ["H", 0.0, 0.8333, 0.2248], ["H", 1.0, 0.3333, 0.2248], ["La", 0.672, 0.1135, 0.6481], ["O", 0.8507, 0.2585, 0.6164], ["Sr", 0.5222, 0.9916, 0.7059], ["O", 0.7139, 0.3349, 0.6645], ["O", 0.9375, 0.1884, 0.7784], ["La", 0.7397, 0.5922, 0.5782], ["La", 0.3467, 0.6916, 0.7566], ["O", 0.3001, 0.3318, 0.9017], ["O", 0.9246, 0.5282, 0.7224], ["O", 0.9367, 0.5174, 0.5596], ["O", 0.1046, 0.442, 0.8854], ["O", 0.1695, 0.9059, 0.9185], ["Sr", 0.7881, 0.0095, 0.9415], ["O", 0.8036, 0.6045, 0.7887], ["O", 0.1641, 0.3095, 0.5599], ["Sr", 0.6783, 0.2916, 0.9443], ["Sr", 0.5107, 0.3176, 0.6422], ["O", 0.8285, 0.9176, 0.7301], ["O", 0.3097, 0.2891, 0.6119], ["Sr", 0.3173, 0.1112, 0.5866], ["O", 0.6667, 0.7848, 0.9654], ["O", 0.5416, 0.024, 0.6072], ["Sr", 0.3387, 0.3838, 0.7171], ["Sr", 0.579, 0.5069, 0.7661], ["N", 0.4147, 0.7303, 0.7154], ["La", 0.3581, 0.4739, 0.5858], ["O", 0.1815, 0.4562, 0.7424], ["Sr", 0.9504, 0.4658, 0.6466], ["O", 0.2325, 0.9458, 0.812], ["N", 0.5004, 0.1647, 0.5487], ["O", 0.4983, 0.6752, 0.6075], ["La", 0.4211, 0.416, 0.9456], ["Sr", 0.722, 0.0216, 0.7567], ["La", 0.5362, 0.8387, 0.5819], ["O", 0.574, 0.5632, 0.914], ["La", 0.3758, 0.6016, 0.8942], ["O", 0.195, 0.3211, 0.9643], ["Sr", 0.8632, 0.1819, 0.8217], ["O", 0.1246, 0.3116, 0.8329], ["N", 0.3233, 0.255, 0.7781], ["La", 0.346, 0.1982, 0.8178], ["N", 0.3155, 0.6824, 0.5641], ["La", 0.1509, 0.0839, 0.9348], ["O", 0.3911, 0.6956, 0.8566], ["O", 0.5239, 0.0021, 0.9623], ["La", 0.0923, 0.2353, 0.875], ["O", 0.1124, 0.8783, 0.7549], ["O", 0.9739, 0.9684, 0.9639], ["La", 0.3767, 0.0888, 0.7591], ["La", 0.0576, 0.7558, 0.791], ["La", 0.6893, 0.3566, 0.7084], ["N", 0.1175, 0.9496, 0.5515], ["La", 0.621, 0.9892, 0.872], ["O", 0.9923, 0.1388, 0.9161], ["Sr", 0.309, 0.8255, 0.6417], ["O", 0.1124, 0.5873, 0.6123], ["O", 0.8919, 0.7746, 0.5995], ["N", 0.5402, 0.4379, 0.8456], ["O", 0.2604, 0.5986, 0.9314], ["N", 0.6581, 0.4845, 0.975], ["La", 0.7125, 0.4266, 0.8197], ["O", 0.117, 0.7622, 0.6709], ["Sr", 0.147, 0.5819, 0.7011], ["Sr", 0.2014, 0.386, 0.7872], ["Sr", 0.0184, 0.3789, 0.5825], ["O", 0.8525, 0.1574, 0.8691], ["Sr", 0.9175, 0.7363, 0.7252], ["O", 0.8564, 0.489, 0.92], ["Sr", 0.4191, 0.0133, 0.921], ["O", 0.4735, 0.9358, 0.7658], ["O", 0.7162, 0.8231, 0.5586], ["O", 0.538, 0.8562, 0.9099], ["Sr", 0.4598, 0.7698, 0.9514], ["O", 0.2048, 0.9061, 0.6117], ["N", 0.0107, 0.6616, 0.9748], ["O", 0.6481, 0.3981, 0.6017], ["O", 0.695, 0.9809, 0.6767], ["O", 0.0571, 0.378, 0.674], ["N", 0.6085, 0.1921, 0.8918], ["Sr", 0.4569, 0.9464, 0.8104], ["Sr", 0.0882, 0.6736, 0.9294], ["Sr", 0.7828, 0.6695, 0.9405], ["O", 0.1471, 0.1523, 0.7162], ["Sr", 0.1495, 0.5434, 0.8382], ["O", 0.7616, 0.195, 0.7257], ["La", 0.5207, 0.3668, 0.8856], ["O", 0.1433, 0.6049, 0.7918], ["N", 0.4531, 0.1756, 0.7204], ["Sr", 0.0107, 0.85, 0.6407], ["Sr", 0.6355, 0.7576, 0.7018], ["O", 0.8951, 0.4266, 0.841], ["O", 0.5224, 0.4976, 0.5571], ["Sr", 0.0575, 0.3624, 0.9357], ["O", 0.6461, 0.552, 0.7216], ["La", 0.1292, 0.7322, 0.5823], ["La", 0.2606, 0.0807, 0.6884], ["Sr", 0.553, 0.677, 0.827], ["Sr", 0.0544, 0.0721, 0.7551], ["N", 0.4071, 0.2115, 0.944], ["La", 0.8497, 0.3629, 0.8823], ["O", 0.8457, 0.2228, 0.9632], ["Sr", 0.9347, 0.9847, 0.5773], ["O", 0.8247, 0.1587, 0.5601], ["O", 0.4455, 0.05, 0.6628], ["N", 0.5527, 0.2021, 0.8071], ["O", 0.655, 0.9433, 0.8311], ["La", 0.6824, 0.221, 0.5848], ["O", 0.3583, 0.3099, 0.6741], ["Sr", 0.9471, 0.3863, 0.7535], ["Sr", 0.1706, 0.2847, 0.6487], ["Sr", 0.9315, 0.1281, 0.6969], ["O", 0.4583, 0.6139, 0.7851], ["O", 0.0608, 0.0516, 0.663]]}, "definitions": "The barrier for holes is the channel's valence edge less the insulator's, and that for electrons is the insulator's conduction edge less the channel's. By our own rule, the glass's valence edge passes over one filled level for every 20 anions, which in oxides usually puts it 0.2 to 0.7 eV under the highest, and with nitrogen can put it further. Its conduction edge passes over up to as many empty levels that are spread over fewer than ten atoms.", "run_times": ["r²SCAN and HSE06 on the channel's crystal (4 atoms): 11 s on 16 vCPUs (Intel Xeon).", "melt, quench and vibrations of the glass with PET-MAD, 6 runs (94 atoms): 2,348 to 2,632 s each on 4 vCPUs (AMD EPYC).", "r²SCAN relaxation of the glass in the DFT code, 6 runs (94 atoms): 159 to 2,312 s each on 16 vCPUs (AMD EPYC, Intel Xeon).", "levels of the glass in the DFT code, once with HSE06 and twice with dielectric-dependent PBE0, 6 runs (94 atoms): 285 to 1,768 s each on 16 vCPUs (AMD EPYC, Intel Xeon).", "melt and quench of the insulator on the channel with PET-MAD, 10 runs (281 atoms): 845 to 4,415 s each on 16 vCPUs (AMD EPYC, Intel Xeon).", "r²SCAN relaxation of the stack in the DFT code, 10 runs (371 atoms): 680 to 1,372 s each on 16 vCPUs (AMD EPYC, Intel Xeon)."]}